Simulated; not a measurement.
{"series": "added X (9.8 per nm², or 1 for each (1×1) cell of the unreconstructed face), on bare HfN(100)", "what_changes": "the halogen X", "about": "These values are gathered from the members' own records, and the series may have further members that aren't given here. A pair of members is compared in the methods that have both. The methods disagree on it if two put it in opposite orders, each by more than any stated margin, and it's otherwise too close to tell if one is within that margin. Signs are counted likewise. A percentage is null where the mean size is within the margin. Agreement between methods doesn't show that they're right.", "quantities": [{"quantity": "the mean energy of 1/2 X₂(g) → X(surface), in eV", "methods_and_checks": ["r²SCAN+rVV10, on the lowest structures that a search on learned potentials and DFT's relaxations found. A mean or a change counts from the starting surface. RPBE and rev-vdW-DF2 are single points on the r²SCAN+rVV10 structures and lattice, and of those only rev-vdW-DF2 has dispersion. The cell keeps the untreated lattice, so a modified layer can be strained. Energies have no zero-point, thermal or spin–orbit terms, and none is a barrier. These values haven't been checked against measurements."], "members": [{"member": "F", "note": "Back bonds broken in the cell: 5. Added atoms that lie beneath a neighbour: 0. Atoms other than H, N, O, S and halogens that lie over 1.2 Å from the starting places that they best match: 1 Hf (up to 5.7 Å; 1 lifted by over 1.5 Å, and at most 2.6). New bonds among the surface's own atoms: 1 Hf–N. Its own record lists a doubt.", "r²SCAN+rVV10": -5.28, "RPBE": -4.69, "rev-vdW-DF2": -4.88}, {"member": "Cl", "note": "The added atoms lie on the surface, and break none of its back bonds. Its own record lists a doubt.", "r²SCAN+rVV10": -3.25, "RPBE": -2.44, "rev-vdW-DF2": -2.87}, {"member": "Br", "note": "The added atoms lie on the surface, and break none of its back bonds. Its own record lists a doubt.", "r²SCAN+rVV10": -2.69, "RPBE": -1.8, "rev-vdW-DF2": -2.33}, {"member": "I", "note": "Back bonds broken in the cell: 5. Added atoms that lie beneath a neighbour: 3. Atoms other than H, N, O, S and halogens that lie over 1.2 Å from the starting places that they best match: 1 Hf (up to 7.0 Å; 1 lifted by over 1.5 Å, and at most 4.9). Its own record lists a doubt.", "r²SCAN+rVV10": -1.94, "RPBE": -1.31, "rev-vdW-DF2": -1.64}], "agreement": {"margin": 0.03, "all methods": {"on_each_member's_sign": {"agree": 4, "disagree": 0}, "on_each_pair's_order": {"agree": 6, "disagree": 0}}, "RPBE against r²SCAN+rVV10": {"on_each_member's_sign": {"agree": 4, "disagree": 0}, "on_each_pair's_order": {"agree": 6, "disagree": 0}, "mean_difference": 0.73, "mean_absolute_difference_as_percent_of_the_mean_size": 22.2, "mean_absolute_difference_in_changes_between_members_as_percent_of_their_mean_size": 10.2}, "rev-vdW-DF2 against r²SCAN+rVV10": {"on_each_member's_sign": {"agree": 4, "disagree": 0}, "on_each_pair's_order": {"agree": 6, "disagree": 0}, "mean_difference": 0.36, "mean_absolute_difference_as_percent_of_the_mean_size": 10.9, "mean_absolute_difference_in_changes_between_members_as_percent_of_their_mean_size": 3.0}}}, {"quantity": "the change of the work function, in eV", "methods_and_checks": [{"for": ["F", "I"], "about": "r²SCAN+rVV10, on the lowest structures that a search on learned potentials and DFT's relaxations found. A mean or a change counts from the starting surface. RPBE and rev-vdW-DF2 are single points on the r²SCAN+rVV10 structures and lattice, and of those only rev-vdW-DF2 has dispersion. The cell keeps the untreated lattice, so a modified layer can be strained. Energies have no zero-point, thermal or spin–orbit terms, and none is a barrier. These values haven't been checked against measurements. A rebuilt layer's shift of levels depends on the structure that its search ended in, which all the methods share. In 76 such layers a second search moved it by a mean 22% (0.24 eV) in r²SCAN+rVV10, and by up to 2 eV, with a change of sign. It moved 78 plain overlayers' shifts by a mean 4%, and seven of those by 0.05 to 0.5 eV."}, {"for": ["Cl", "Br"], "about": "r²SCAN+rVV10, on the lowest structures that a search on learned potentials and DFT's relaxations found. A mean or a change counts from the starting surface. RPBE and rev-vdW-DF2 are single points on the r²SCAN+rVV10 structures and lattice, and of those only rev-vdW-DF2 has dispersion. The cell keeps the untreated lattice, so a modified layer can be strained. Energies have no zero-point, thermal or spin–orbit terms, and none is a barrier. These values haven't been checked against measurements."}], "members": [{"member": "F", "note": "Its own record lists a doubt.", "r²SCAN+rVV10": 2.67, "RPBE": 2.73, "rev-vdW-DF2": 2.5}, {"member": "Cl", "note": "Its own record lists a doubt.", "r²SCAN+rVV10": 3.23, "RPBE": 3.25, "rev-vdW-DF2": 2.94}, {"member": "Br", "note": "Its own record lists a doubt.", "r²SCAN+rVV10": 2.84, "RPBE": 2.8, "rev-vdW-DF2": 2.5}, {"member": "I", "note": "Its own record lists a doubt.", "r²SCAN+rVV10": 2.85, "RPBE": 2.88, "rev-vdW-DF2": 2.53}], "agreement": {"margin": 0.03, "all methods": {"on_each_member's_sign": {"agree": 4, "disagree": 0}, "on_each_pair's_order": {"agree": 3, "disagree": 0, "too_close_to_tell": 3}}, "RPBE against r²SCAN+rVV10": {"on_each_member's_sign": {"agree": 4, "disagree": 0}, "on_each_pair's_order": {"agree": 5, "disagree": 0, "too_close_to_tell": 1}, "mean_difference": 0.0175, "mean_absolute_difference_as_percent_of_the_mean_size": 1.3, "mean_absolute_difference_in_changes_between_members_as_percent_of_their_mean_size": 18.3}, "rev-vdW-DF2 against r²SCAN+rVV10": {"on_each_member's_sign": {"agree": 4, "disagree": 0}, "on_each_pair's_order": {"agree": 3, "disagree": 0, "too_close_to_tell": 3}, "mean_difference": -0.28, "mean_absolute_difference_as_percent_of_the_mean_size": 9.7, "mean_absolute_difference_in_changes_between_members_as_percent_of_their_mean_size": 32.0}}}, {"quantity": "the energy to take off HfX(g), in eV", "methods_and_checks": ["r²SCAN+rVV10. Each value is one local removal from the lowest structure that a search found, with ligands from within 5 Å. What stays behind was only relaxed, so a value is an upper bound, and can jump by several eV between members with the atom that was within reach and how well its hole heals. All the methods share those structures, so their agreement doesn't make such a jump a trend in etching. None has been checked against a measurement. RPBE and rev-vdW-DF2 are single points on the r²SCAN+rVV10 structures and lattice, and of those only rev-vdW-DF2 has dispersion. The cell keeps the untreated lattice, so a modified layer can be strained. Energies have no zero-point, thermal or spin–orbit terms, and none is a barrier."], "members": [{"member": "F", "note": "Bonds cut: 5 Hf–N. It had 1 of its 1 ligand already. Its own record lists a doubt.", "r²SCAN+rVV10": 7.83, "RPBE": 6.28, "rev-vdW-DF2": 7.6}, {"member": "Cl", "note": "Bonds cut: 5 Hf–N. It had 1 of its 1 ligand already. Its own record lists a doubt.", "r²SCAN+rVV10": 7.75, "RPBE": 5.53, "rev-vdW-DF2": 7.57}, {"member": "Br", "note": "Bonds cut: 5 Hf–N. It had 1 of its 1 ligand already. Its own record lists a doubt.", "r²SCAN+rVV10": 7.35, "RPBE": 5.02, "rev-vdW-DF2": 7.22}], "agreement": {"margin": 0.03, "all methods": {"on_each_member's_sign": {"agree": 3, "disagree": 0}, "on_each_pair's_order": {"agree": 2, "disagree": 0, "too_close_to_tell": 1}}, "RPBE against r²SCAN+rVV10": {"on_each_member's_sign": {"agree": 3, "disagree": 0}, "on_each_pair's_order": {"agree": 3, "disagree": 0}, "mean_difference": -2.03, "mean_absolute_difference_as_percent_of_the_mean_size": 26.6, "mean_absolute_difference_in_changes_between_members_as_percent_of_their_mean_size": 162.5}, "rev-vdW-DF2 against r²SCAN+rVV10": {"on_each_member's_sign": {"agree": 3, "disagree": 0}, "on_each_pair's_order": {"agree": 2, "disagree": 0, "too_close_to_tell": 1}, "mean_difference": -0.18, "mean_absolute_difference_as_percent_of_the_mean_size": 2.4, "mean_absolute_difference_in_changes_between_members_as_percent_of_their_mean_size": 20.8}}}, {"quantity": "the energy to take off HfX₄(g), in eV", "methods_and_checks": ["r²SCAN+rVV10. Each value is one local removal from the lowest structure that a search found, with ligands from within 5 Å. What stays behind was only relaxed, so a value is an upper bound, and can jump by several eV between members with the atom that was within reach and how well its hole heals. All the methods share those structures, so their agreement doesn't make such a jump a trend in etching. None has been checked against a measurement. RPBE and rev-vdW-DF2 are single points on the r²SCAN+rVV10 structures and lattice, and of those only rev-vdW-DF2 has dispersion. The cell keeps the untreated lattice, so a modified layer can be strained. Energies have no zero-point, thermal or spin–orbit terms, and none is a barrier."], "members": [{"member": "F", "note": "Bonds cut: 1 Hf–N and 4 Hf–F. It had 4 of its 4 ligands already. Its own record lists a doubt.", "r²SCAN+rVV10": 4.46, "RPBE": 2.25, "rev-vdW-DF2": 3.7}, {"member": "Cl", "note": "Bonds cut: 5 Hf–N and 4 Hf–Cl. It had 1 of its 4 ligands, and took 3 from other atoms. Its own record lists a doubt.", "r²SCAN+rVV10": 4.16, "RPBE": 0.57, "rev-vdW-DF2": 3.69}, {"member": "Br", "note": "Bonds cut: 5 Hf–N and 4 Hf–Br. It had 1 of its 4 ligands, and took 3 from other atoms. Its own record lists a doubt.", "r²SCAN+rVV10": 2.84, "RPBE": -1.17, "rev-vdW-DF2": 2.45}, {"member": "I", "note": "Bonds cut: 3 Hf–I. It had 4 of its 4 ligands already. Its own record lists a doubt.", "r²SCAN+rVV10": 1.03, "RPBE": -0.87, "rev-vdW-DF2": 0.86}], "agreement": {"margin": 0.03, "all methods": {"on_each_member's_sign": {"agree": 2, "disagree": 2}, "on_each_pair's_order": {"agree": 4, "disagree": 1, "too_close_to_tell": 1}}, "RPBE against r²SCAN+rVV10": {"on_each_member's_sign": {"agree": 2, "disagree": 2}, "on_each_pair's_order": {"agree": 5, "disagree": 1}, "mean_difference": -2.93, "mean_absolute_difference_as_percent_of_the_mean_size": 93.8, "mean_absolute_difference_in_changes_between_members_as_percent_of_their_mean_size": 66.4}, "rev-vdW-DF2 against r²SCAN+rVV10": {"on_each_member's_sign": {"agree": 4, "disagree": 0}, "on_each_pair's_order": {"agree": 5, "disagree": 0, "too_close_to_tell": 1}, "mean_difference": -0.447, "mean_absolute_difference_as_percent_of_the_mean_size": 14.3, "mean_absolute_difference_in_changes_between_members_as_percent_of_their_mean_size": 15.9}}}]}